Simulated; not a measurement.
{"formula": "MgF2", "space_group": "P4_2/mnm", "property": "the band gap in LAK, TASK, mTASK or HLE17, semilocal stand-ins for a hybrid", "method": {"name": "a meta-GGA made for gaps, starting from the crystal as relaxed in r²SCAN", "program": "VASP 6.6.1", "settings": {"functional": "HLE17"}, "run_in": "HLE17", "in_general": "Each meta-GGA is self-consistent on the ground state's structure and magnetic order, without spin–orbit coupling. In our tests against measured gaps, mean errors for s–p semiconductors and wide-gap insulators were: TASK +0.1 and −0.5 eV, mTASK +0.4 and +0.5, LAK −0.2 and −2.4, HLE17 −0.3 and −1.7, and r²SCAN −0.6 and −2.5. All were low for oxides with empty d shells, and TASK averaged −0.7 in oxides and fluorides. VASP gives the levels, and our own scripts find the band edges. Any check in GPAW calls Libxc through a wrapper of our own for LAK and HLE17, and makes some of its PAW files afresh.", "caveats": ["HLE17's authors scaled its exchange and correlation empirically, partly to match semiconductors' measured band gaps, and this crystal may have been among those used."]}, "values": {"band_gap_in_HLE17_in_eV": 9.15, "excess_of_the_least_direct_gap_over_the_band_gap_in_HLE17_in_eV": 0}, "structure": {"cell": {"a": 4.622, "c": 3.047}, "sites": [["Mg", "2a", 0, 0, 0], ["F", "4f", 0.3029, 0.3029, 0]], "relaxed_in": "r²SCAN", "starting_structure": "a measured one from the Crystallography Open Database"}, "notes_on_the_results": {"notes": ["Band gap in HLE17, by VASP, on the structure that r²SCAN gave: 9.15 eV, direct, at Γ.", "Band gap in r²SCAN itself, by our DFT code in the ground state: 8.07 eV, direct, at Γ."]}, "run_times": {"this_calculation": ["VASP, HLE17 ground state and band-edge search (6 atoms, 128 k-points): 56 s on 16 vCPUs (AMD EPYC)."]}}